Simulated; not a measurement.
{"material": "amorphous SiO₂/largely crystalline HfO₂ with an oxide layer of 50% Al and 50% Ra", "family": "dipole layers between amorphous silica and largely crystalline hafnia", "design": {"dopant": "Ra", "codopant": "Al", "share": 50}, "added_cations_1e14_per_cm2": {"Al": 3.63, "Ra": 3.63}, "method": "Learned potentials made this structure. NEP89 quenched the two films, and PET-MAD relaxed them, and then, with every mass set to 25 u, melted the middle of the stack at 5000 K, held it at 3200 K for 4.5 ps, cooled it to 1400 K in 9 ps and then to 100 K, and relaxed it. r²SCAN at 500 eV (PAW, Γ point, dipole correction) then relaxed it for up to 12 steps, towards 0.12 eV/Å. Atoms tagged 0 stayed where the potentials put them, and those tagged 2 moved as one body. The undoped stacks' and crystalline oxides' values were calculated beforehand in the DFT code, with the same PAW files. A threshold shift is the vacuum step of a blank, which is the same stack with a layer of HfO₂, less this stack's.", "check_against_measurements": "This method missed its check: for six elements, differences between mean shifts were 0.32 V off, where 0.25 was allowed and predicting no change gives 0.44. That supports a large change's direction, and not its size. The other quantities are unchecked. Measured with Al alone, in other stacks: +40 mV for each 10¹⁴/cm² (Suarez-Segovia et al., IEEE Electron Device Letters), and +0.12 V for 0.56 nm of its oxide (Zheng et al., IEEE Transactions on Electron Devices, 2022). No measured shift was compared for Ra.", "limits": "There is no silicon channel, gate metal or fixed charge, and the layer was put at the interface by hand. The potentials have no explicit long-range electrostatics. PET-MAD's energies favour large dipoles more than r²SCAN's do, so it probably exaggerates differences between layers. The slab's free faces can set its gap. The melt's height is fixed by an assumed volume for each oxide, which the added thickness mostly repeats.", "note": "This is one small glass. Its step scatters from glass to glass by 0.6 to 1.2 V, depending on the layer, so only the mean of many is a prediction. A state's shares are as the DFT code divides it among the atoms, and another division would give other shares.", "zero_of_the_shifts": "The blank only adds HfO₂ to HfO₂, which should shift nothing, yet its vacuum step lies 0.26 ± 0.05 V from that of the stack with no layer, for an unknown cause. So the zero of these shifts is unsure by about that much, and those from the blank were mostly more negative than the measured ones.", "threshold_shift_of_all_cells_V": {"mean": -0.494, "standard_error": 0.077, "cells": 127, "mean_from_the_stack_with_no_layer": -0.227}, "r2SCAN": {"vacuum_step_hafnia_less_silica_eV": 1.284, "slab_gap_eV": 2.739, "highest_filled_state_shares": {"O": 0.94, "Si": 0.0, "Hf": 0.04, "Al": 0.0, "Ra": 0.02}, "lowest_empty_state_shares": {"O": 0.68, "Si": 0.29, "Hf": 0.0, "Al": 0.02, "Ra": 0.02}, "threshold_shift_V": -2.911, "largest_force_left_eV_per_angstrom": 0.118, "dopants": {"Al": {"effective_coordination_number": 3.77, "oxygen_bond_angstrom": 1.76, "share_of_its_oxygens_on_Si": 0.64, "share_of_its_oxygens_on_Hf": 0.21}, "Ra": {"effective_coordination_number": 6.05, "oxygen_bond_angstrom": 2.811, "share_of_its_oxygens_on_Si": 0.29, "share_of_its_oxygens_on_Hf": 0.62}}, "Si_O_Si_bridges": 44, "oxygens_on_one_Si": 8, "O_O_bonds": 0}, "structure_from_the_learned_potentials": {"cell_angstrom": [10.5, 10.5, 29.0], "elements": "O O O Si O Si Si Si O O O O O O Si O Si Si O O O O O O Si O Si O O Si Si Si O Si O O O Si Si O O O O O O O O Si O O O Si O Si O O O O O O Si O Si O Si O Si O Si O Si O O O O O O O Hf O O O O O O Hf Hf Hf O Hf O Hf O O Hf O O O O O O O O O O Hf O O Hf O O O O Hf O Hf Hf O O O O Hf O Hf O O Hf O O O Hf Hf O O Hf Hf Hf Hf O Hf Hf O O Hf O Al Al O O O O Ra O Ra O O O O Ra Ra Al Al", "tags": "101000111111111001111000110001010101111100111011101011100000001001110000112112112122122211111222121211211222112211112222212112211111212222212221111111111111111111", "positions_angstrom": [[6.065, 7.787, 11.284], [4.009, 0.845, 5.643], [0.339, 2.791, 9.683], [4.506, 9.771, 5.758], [3.148, 3.468, 6.111], [2.521, 4.906, 6.707], [3.568, 5.101, 9.637], [9.299, 2.946, 9.095], [4.954, 10.188, 12.24], [2.505, 5.883, 10.738], [9.577, 4.817, 11.587], [9.576, 9.618, 12.678], [1.559, 7.885, 9.334], [1.03, 0.659, 13.555], [5.543, 1.255, 12.221], [4.399, 2.02, 8.004], [7.486, 9.611, 5.95], [4.0, 2.11, 9.626], [1.056, 5.556, 13.036], [9.319, 5.306, 14.355], [9.481, 1.925, 12.709], [7.993, 0.663, 5.808], [10.472, 0.589, 6.193], [8.596, 8.468, 5.535], [5.06, 9.069, 11.086], [7.466, 5.779, 10.318], [9.773, 7.464, 6.091], [3.448, 8.718, 5.047], [9.188, 4.302, 8.221], [1.46, 2.233, 13.736], [3.411, 1.947, 6.706], [10.045, 8.32, 11.822], [0.634, 7.739, 5.202], [9.926, 5.643, 12.957], [2.069, 1.305, 7.364], [1.666, 2.845, 12.097], [1.179, 8.081, 11.894], [10.239, 0.565, 12.521], [2.215, 7.605, 10.764], [8.171, 3.145, 10.217], [2.666, 6.396, 5.999], [0.243, 10.16, 8.588], [9.658, 8.428, 10.247], [3.349, 3.581, 10.074], [3.607, 8.348, 10.931], [9.349, 5.873, 6.018], [5.587, 9.781, 9.714], [1.292, 1.905, 10.638], [2.65, 1.274, 10.016], [8.902, 1.745, 8.087], [5.146, 1.841, 10.719], [9.834, 4.478, 6.732], [4.975, 5.538, 10.202], [8.046, 4.481, 11.15], [0.482, 0.597, 11.087], [1.863, 9.152, 6.887], [10.144, 7.732, 7.668], [6.03, 9.548, 5.177], [9.42, 3.087, 5.927], [0.948, 4.583, 6.881], [9.185, 1.55, 6.486], [3.348, 5.159, 8.065], [6.131, 6.654, 10.1], [7.209, 9.273, 7.513], [2.166, 7.961, 5.773], [7.108, 1.069, 12.46], [0.119, 8.572, 8.946], [7.274, 4.002, 12.475], [1.078, 0.036, 7.249], [4.611, 9.432, 7.356], [5.838, 8.989, 8.31], [5.655, 7.423, 8.699], [0.549, 2.503, 18.4], [3.06, 4.255, 19.859], [1.618, 4.251, 23.9], [3.578, 4.556, 13.421], [8.26, 7.747, 20.13], [4.057, 0.742, 23.95], [9.738, 0.763, 18.557], [8.243, 4.268, 20.085], [1.653, 2.505, 21.944], [4.587, 0.548, 16.494], [1.617, 0.751, 23.897], [6.87, 7.746, 23.901], [0.514, 0.691, 20.257], [5.495, 4.246, 22.427], [0.246, 4.248, 22.425], [8.163, 5.994, 23.525], [0.547, 4.295, 20.281], [7.113, 2.487, 19.823], [0.566, 9.445, 18.271], [1.928, 5.958, 19.791], [3.034, 7.693, 20.111], [4.06, 4.244, 23.951], [5.494, 0.744, 22.428], [9.308, 0.747, 23.953], [3.277, 6.06, 18.087], [1.655, 9.496, 21.943], [5.823, 9.381, 18.295], [9.31, 4.246, 23.951], [4.617, 4.04, 16.068], [0.492, 7.759, 20.291], [9.626, 2.499, 22.135], [2.794, 2.221, 14.594], [8.522, 6.067, 18.238], [8.161, 9.494, 23.526], [9.631, 9.499, 22.137], [4.378, 2.494, 22.137], [7.152, 9.508, 19.82], [3.267, 2.462, 18.143], [6.905, 5.997, 21.942], [9.629, 5.997, 22.132], [3.281, 9.348, 18.216], [4.488, 4.164, 18.305], [5.732, 7.692, 20.286], [9.713, 4.213, 18.668], [8.16, 2.496, 23.528], [4.38, 9.493, 22.135], [6.906, 9.491, 21.944], [6.869, 4.248, 23.898], [1.619, 7.745, 23.894], [4.535, 0.755, 18.459], [1.656, 5.993, 21.939], [9.697, 7.758, 18.738], [0.531, 6.066, 18.292], [4.38, 5.994, 22.135], [0.244, 0.75, 22.427], [5.769, 0.726, 20.234], [3.027, 0.707, 19.938], [5.717, 4.262, 20.159], [1.905, 9.485, 19.828], [1.956, 2.482, 19.802], [9.311, 7.744, 23.947], [9.815, 0.989, 16.456], [0.247, 7.745, 22.423], [5.498, 7.744, 22.428], [2.911, 5.993, 23.523], [2.91, 2.496, 23.526], [4.06, 7.743, 23.951], [7.096, 5.966, 19.805], [2.911, 9.493, 23.525], [6.903, 2.495, 21.945], [6.867, 0.745, 23.898], [4.479, 7.707, 18.69], [0.417, 3.015, 14.633], [4.208, 3.296, 14.5], [9.575, 2.596, 15.757], [5.115, 2.168, 13.472], [9.354, 7.134, 12.597], [9.694, 4.107, 16.653], [5.815, 2.484, 18.26], [7.256, 5.139, 15.812], [5.797, 6.034, 18.194], [2.079, 10.5, 16.089], [8.553, 9.436, 18.194], [8.507, 2.488, 18.317], [7.974, 2.55, 14.928], [8.274, 0.709, 20.023], [1.482, 5.239, 15.85], [6.933, 0.158, 15.778], [7.884, 2.479, 13.162], [2.332, 4.673, 12.282]]}, "structure_after_r2SCAN": {"cell_angstrom": [10.5, 10.5, 29.0], "elements": "O O O Si O Si Si Si O O O O O O Si O Si Si O O O O O O Si O Si O O Si Si Si O Si O O O Si Si O O O O O O O O Si O O O Si O Si O O O O O O Si O Si O Si O Si O Si O Si O O O O O O O Hf O O O O O O Hf Hf Hf O Hf O Hf O O Hf O O O O O O O O O O Hf O O Hf O O O O Hf O Hf Hf O O O O Hf O Hf O O Hf O O O Hf Hf O O Hf Hf Hf Hf O Hf Hf O O Hf O Al Al O O O O Ra O Ra O O O O Ra Ra Al Al", "tags": "101000111111111001111000110001010101111100111011101011100000001001110000112112112122122211111222121211211222112211112222212112211111212222212221111111111111111111", "positions_angstrom": [[5.987, 7.776, 11.294], [4.009, 0.845, 5.643], [0.25, 2.78, 9.707], [4.506, 9.771, 5.758], [3.148, 3.468, 6.111], [2.521, 4.906, 6.707], [3.488, 5.068, 9.655], [9.23, 2.951, 9.111], [4.567, 10.074, 12.16], [2.354, 5.796, 10.706], [9.276, 4.562, 11.853], [9.47, 9.489, 12.624], [1.492, 7.834, 9.299], [0.75, 0.674, 13.525], [5.162, 1.124, 12.277], [4.399, 2.02, 8.004], [7.486, 9.611, 5.95], [3.92, 2.066, 9.626], [0.838, 5.51, 12.995], [9.169, 5.676, 14.495], [9.07, 1.698, 12.43], [7.993, 0.663, 5.808], [10.472, 0.589, 6.193], [8.596, 8.468, 5.535], [4.928, 9.0, 11.038], [7.338, 5.684, 10.386], [9.773, 7.464, 6.091], [3.448, 8.718, 5.047], [9.188, 4.302, 8.221], [1.067, 2.258, 13.74], [3.411, 1.947, 6.706], [9.933, 8.23, 11.74], [0.634, 7.739, 5.202], [9.712, 5.619, 13.028], [2.069, 1.305, 7.364], [1.466, 2.81, 12.086], [1.076, 8.011, 11.848], [10.033, 0.474, 12.434], [2.114, 7.51, 10.734], [8.025, 3.122, 10.135], [2.666, 6.396, 5.999], [0.243, 10.16, 8.588], [9.572, 8.455, 10.17], [3.301, 3.542, 10.04], [3.542, 8.177, 10.803], [9.349, 5.873, 6.018], [5.535, 9.751, 9.712], [1.18, 1.858, 10.66], [2.538, 1.266, 9.988], [8.902, 1.745, 8.087], [5.028, 1.728, 10.721], [9.834, 4.478, 6.732], [4.858, 5.576, 10.219], [7.81, 4.328, 11.219], [0.394, 0.521, 11.056], [1.863, 9.152, 6.887], [10.144, 7.732, 7.668], [6.03, 9.548, 5.177], [9.42, 3.087, 5.927], [0.948, 4.583, 6.881], [9.185, 1.55, 6.486], [3.348, 5.159, 8.065], [6.064, 6.632, 10.127], [7.209, 9.273, 7.513], [2.166, 7.961, 5.773], [6.667, 0.869, 12.713], [0.091, 8.582, 8.94], [6.908, 3.749, 12.406], [1.078, 0.036, 7.249], [4.611, 9.432, 7.356], [5.838, 8.989, 8.31], [5.655, 7.423, 8.699], [0.198, 2.197, 18.314], [2.702, 3.959, 19.774], [1.255, 3.933, 23.799], [3.404, 4.538, 13.38], [7.906, 7.458, 20.04], [3.694, 0.424, 23.849], [9.395, 0.465, 18.453], [7.878, 3.954, 19.985], [1.29, 2.186, 21.842], [4.191, 0.265, 16.39], [1.254, 0.432, 23.795], [6.507, 7.427, 23.8], [0.142, 0.372, 20.147], [5.132, 3.927, 22.326], [-0.116, 3.929, 22.324], [7.8, 5.676, 23.424], [0.193, 3.981, 20.188], [6.759, 2.17, 19.717], [0.2, 9.151, 18.147], [1.575, 5.662, 19.711], [2.681, 7.394, 20.038], [3.697, 3.926, 23.85], [5.131, 0.425, 22.327], [8.945, 0.428, 23.851], [2.911, 5.766, 18.009], [1.292, 9.177, 21.841], [5.458, 9.075, 18.188], [8.948, 3.928, 23.849], [4.332, 3.863, 16.054], [0.135, 7.47, 20.191], [9.263, 2.18, 22.034], [2.262, 2.442, 14.758], [8.165, 5.77, 18.174], [7.798, 9.175, 23.425], [9.268, 9.181, 22.036], [4.015, 2.175, 22.036], [6.784, 9.202, 19.714], [2.917, 2.165, 18.069], [6.542, 5.678, 21.84], [9.266, 5.678, 22.03], [2.905, 9.032, 18.118], [4.148, 3.863, 18.236], [5.38, 7.39, 20.189], [9.361, 3.914, 18.593], [7.797, 2.177, 23.426], [4.017, 9.174, 22.033], [6.543, 9.172, 21.842], [6.506, 3.93, 23.796], [1.256, 7.426, 23.793], [4.156, 0.448, 18.362], [1.293, 5.674, 21.837], [9.334, 7.464, 18.656], [0.168, 5.774, 18.233], [4.017, 5.675, 22.033], [-0.119, 0.431, 22.326], [5.41, 0.406, 20.134], [2.658, 0.395, 19.842], [5.36, 3.942, 20.056], [1.537, 9.175, 19.718], [1.604, 2.182, 19.71], [8.948, 7.426, 23.846], [9.525, 0.768, 16.312], [-0.116, 7.427, 22.321], [5.135, 7.425, 22.326], [2.548, 5.675, 23.422], [2.547, 2.177, 23.425], [3.697, 7.425, 23.85], [6.738, 5.67, 19.714], [2.548, 9.174, 23.424], [6.54, 2.176, 21.843], [6.504, 0.426, 23.796], [4.107, 7.41, 18.614], [-0.182, 2.986, 14.361], [3.839, 3.226, 14.503], [9.23, 2.391, 15.707], [4.458, 1.999, 13.387], [9.176, 6.988, 12.3], [9.382, 3.872, 16.588], [5.47, 2.148, 18.158], [6.965, 4.984, 15.807], [5.445, 5.735, 18.114], [1.697, 10.271, 16.02], [8.181, 9.142, 18.069], [8.156, 2.182, 18.203], [7.658, 2.411, 14.882], [7.923, 0.4, 19.904], [1.161, 5.062, 15.871], [6.64, -0.006, 15.85], [7.592, 2.278, 13.158], [2.123, 4.63, 12.303]]}, "run_times": ["melt and quench of 2 cells with the learned potential PET-MAD, 64 runs (162 atoms): 1,942 to 4,843 s each on 4 vCPUs (AMD EPYC, Intel Xeon).", "r²SCAN relaxation, 128 runs (162 atoms): 213 to 3,487 s each on 16 vCPUs (AMD EPYC, Intel Xeon).", "HSE06 single point, 4 runs (162 atoms): 489 to 642 s each on 16 vCPUs (AMD EPYC)."]}